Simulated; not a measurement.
{"formula": "Tl3PmDy2Se6", "space_group": "C2/m", "property": "relaxed structure and formation energy", "method": {"name": "r²SCAN+rVV10", "program": "our DFT code"}, "notes": ["A learned potential took the relaxation's first steps, and DFT finished it. No distortion of lower symmetry was looked for, except any that an order of spins or orbitals brings, so the crystal may be unstable against one.", "The values with spin–orbit coupling rest on a further run, with no atom moved. All the others leave it out. In our tests on six compounds, our DFT code and VASP differed by 0.01 eV per atom on average in the coupling's effect on the formation energy.", "The hull is built from a list of measured and predicted phases of these elements, in the same method. Most of those were relaxed by a learned potential and then loosely by DFT, which in a few left the potential's cell as it was.", "The density takes Pm's mass number as 145.", "A label such as Tl1 counts that element's sites, in the structure's order.", "The formation energy is relative to hcp Tl, double hcp Pm, hcp Dy (taken without spin, though weak 5d moments would lower that metal by about 20 meV per atom in r²SCAN with 4f frozen) and trigonal Se.", "Our list of phases has no other structure of this formula, so none was compared.", "Pm and Dy are calculated as trivalent, with their 4f electrons held in the core, so those moments and levels are left out. Their PAW files are pslibrary's, regenerated with an added f projector that was set by agreement with VASP.", "Holding 4f in the core leaves false steps in formation energy from one lanthanide to the next. The energy above the hull mostly cancels these steps. A frozen 4f shell overstates the lanthanides' contraction. In our r²SCAN tests against measured cells, insulators' volumes were typically 2% too large with Pr or Nd and 1 to 2% too small with Dy to Tm, against 0.5% too large with Y, La or Lu.", "Promethium has no stable isotope, so this crystal is radioactive.", "The gap in r²SCAN+rVV10 is typically 20 to 30% too narrow, by our tests.", "Its values with spin–orbit coupling are our DFT code's without it, plus the changes that VASP finds in r²SCAN, since our DFT code can't add it with our PAW files that hold 4f electrons in the core."], "structure": {"cell": {"a": 7.219, "b": 12.5, "c": 8.053, "beta": 107.38}, "sites": [["Tl", "2a", 0, 0, 0], ["Tl", "4g", 0, 0.3352, 0], ["Pm", "2d", 0, 0.5, 0.5], ["Dy", "4h", 0, 0.1669, 0.5], ["Se", "4i", 0.2282, 0, 0.7065], ["Se", "8j", 0.2397, 0.3298, 0.7084]], "relaxed_in": "r²SCAN+rVV10", "before_relaxation": {"source": "a calculated one from the Alexandria database", "space_group": "C2/m", "cell": {"a": 7.315, "b": 12.668, "c": 8.142, "beta": 107.43}, "sites": [["Tl", "2a", 0, 0, 0], ["Tl", "4g", 0, 0.3346, 0], ["Pm", "2d", 0, 0.5, 0.5], ["Dy", "4h", 0, 0.1667, 0.5], ["Se", "4i", 0.2284, 0, 0.7049], ["Se", "8j", 0.2387, 0.33, 0.7063]]}}, "values": {"formation_energy_eV_per_atom": -1.601, "energy_above_hull_meV_per_atom": 2, "band_gap_eV": 1.39, "gap_is_direct": false, "least_direct_gap_eV": 1.89, "density_g_per_cm3": 7.46, "volume_Å3_per_atom": 28.9, "magnetic_order_without_4f_moments": "none", "formation_energy_with_spin_orbit_eV_per_atom": -1.567, "band_gap_with_spin_orbit_eV": 1.35, "least_direct_gap_with_spin_orbit_eV": 1.71, "dimensions_of_bonding": 3, "is_polar": false, "nearest_neighbours_Å": {"Dy–Se": 2.86, "Pm–Se": 2.93, "Tl–Se": 3.26}, "neighbours": {"Tl1": "6 Se (2 at 3.26 and 4 at 3.31 Å) [TlSe₆ octahedron, angles 78 to 102°]", "Tl2": "6 Se (2 at 3.27, 2 at 3.30 and 2 at 3.31 Å) [TlSe₆ octahedron, angles 78 to 103°]", "Pm": "6 Se at 2.93 Å [PmSe₆ octahedron, angles 87 to 93°]", "Dy": "6 Se (2 at 2.86 and 4 at 2.87 Å) [DySe₆ octahedron]", "Se1": "2 Dy at 2.86 Å, 1 Pm at 2.93 Å and 3 Tl (1 at 3.26 and 2 at 3.30 Å)", "Se2": "2 Dy at 2.87 Å, 1 Pm at 2.93 Å and 3 Tl (1 at 3.27 and 2 at 3.31 Å)"}, "lowest_mixture_of_other_formulas": [{"formula": "TlDySe2", "space_group": "R-3m", "share_of_atoms": 0.667, "formation_energy_eV_per_atom": -1.608, "structure_is_from": "the Materials Project"}, {"formula": "TlPmSe2", "space_group": "R-3m", "share_of_atoms": 0.333, "formation_energy_eV_per_atom": -1.593, "structure_is_by_analogy": true}], "energy_above_that_mixture_meV_per_atom": 2}, "notes_on_the_results": {"notes": ["Through its 6 Se, each Tl shares edges with 6 Tl, 2 Pm and 4 Dy, and corners with 2 Pm and 4 Dy. Through its 6 Se, Pm shares edges with 6 Tl and 6 Dy, and corners with 6 Tl. Through its 6 Se, Dy shares edges with 6 Tl, 3 Pm and 3 Dy, and corners with 6 Tl.", "No moments survive from a start with parallel spins.", "The band gap is indirect, from the zone-boundary point k = (0, 0, 0.5) to the zone-boundary point k = (0.5, 0.5, −0.5). The least direct gap lies at the zone-boundary point k = (0, 0, 0.5). Here k is in the reciprocal axes of the conventional cell.", "In VASP's r²SCAN, the gap with spin–orbit coupling is 1.41 eV, against 1.45 eV without it."], "on_the_method": {"known_error": "On compounds with a large volume per atom in our tests, it missed measured formation enthalpies by 0.06 eV per atom and volumes by 1.7% on average. Its competing phases and elements may have used any of our builds. Put on one zero, their energies agreed within 0.13 meV per atom in nine of ten, but about one magnetic run in fifty ended in another state."}}, "run_times": {"relaxation_and_ground_state": ["The learned potential PET-OMat, first guess at the structure, which DFT may not use (12 atoms): 9 s on 4 vCPUs (AMD EPYC).", "Our DFT code, r²SCAN+rVV10 single point (12 atoms, 24 k-points, spin-polarised): 39 s on 4 vCPUs (Intel Xeon).", "Our DFT code, r²SCAN+rVV10 relaxation, 2 runs (12 atoms): 12 s (108 k-points, 3 steps) and 16 s (24 k-points, 5 steps) on 16 vCPUs.", "Our DFT code, r²SCAN+rVV10 single point with band energies, 2 runs (12 atoms, 24 k-points): 13 s (bands at 46 k-points) and 16 s (bands at 77 k-points) on 16 vCPUs (Intel Xeon).", "Our DFT code, r²SCAN+rVV10 single point with band energies (12 atoms, 24 k-points, bands at 17 k-points): 16 s on 4 vCPUs (Intel Xeon)."]}}